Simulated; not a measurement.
{"formula": "Rb4LaNp3O12", "space_group": "C2/m", "property": "magnetic ground state among collinear orders", "method": {"name": "r²SCAN+U (U = 1 eV on Np)", "program": "dft", "known_error": "Our tests don't give its error for the magnetic order of a compound of Np or Pu, and it can choose the wrong order, or give one to a crystal that really has none."}, "notes": ["The moments are spins alone, and a site's is that within a sphere whose radius is about 0.4 of its atom's shortest bond.", "A label such as Np2 counts that element's sites, in the structure's order.", "The values with spin–orbit coupling rest on a further run, with no atom moved and the spins started along c. All the others leave it out. A small change in an actinide's spin doesn't show that the coupling matters little.", "The moments on neptunium are the spins alone, without the orbital moment, which opposes the spin and is usually as large or larger. The real moments on neptunium, and their order, may be quite different, or they may vanish.", "With spin–orbit coupling a gap in r²SCAN+U is usually too narrow, so it needn't be nearer the real one than the gap without.", "With a U, an order of the f orbitals can distort a crystal far more than it really does."], "caution": "Some of these results are doubtful; see the notes after them.", "values": {"magnetic_order": "antiferromagnetic", "kind_of_order_is_decided_in_this_method": null, "net_moment_μB_per_formula_unit": 0.0, "site_moments_μB": {"Np2": [1.05, -1.05], "Np1": [1.68, -1.68], "O3": [0.06, -0.06], "O4": [0.05, -0.05], "O2": [0.09, -0.09]}, "with_spin_orbit": {"sizes_of_spin_moments_μB": {"Np": {"from": 0.97, "to": 1.54}}}, "without_it_on_the_same_k_points": {"sizes_of_spin_moments_μB": {"Np": {"from": 1.05, "to": 1.68}}}, "list_of_orders_from_another_structure_or_filling": [{"order": "the ground state's order (spins opposed in 1/3 of the Np–Np pairs at 4.36 Å)", "energy_meV_per_magnetic_atom": -10.5}, {"order": "spins opposed in 2/3 of the Np–Np pairs at 4.36 Å", "energy_meV_per_magnetic_atom": -3.0}, {"order": "parallel spins", "energy_meV_per_magnetic_atom": 0}, {"order": "spins opposed in all of the Np–Np pairs at 4.36 Å", "energy_meV_per_magnetic_atom": 103}]}, "structure": {"cell": {"a": 8.72, "b": 12.358, "c": 7.554, "beta": 125.11}, "sites": [["Rb", "2a", 0, 0, 0], ["Rb", "2b", 0, 0.5, 0], ["Rb", "4f", 0.25, 0.25, 0.5], ["La", "2c", 0, 0, 0.5], ["Np", "2d", 0, 0.5, 0.5], ["Np", "4e", 0.25, 0.25, 0], ["O", "4g", 0, 0.25, 0], ["O", "4i", 0.2748, 0, 0.4973], ["O", "8j", 0.1312, 0.3692, 0.7618], ["O", "8j", 0.1362, 0.1359, 0.7718]], "relaxed_in": "r²SCAN+U (U = 1 eV on Np)", "starting_structure": "a calculated one from the Alexandria database"}, "ground_state": {"method": "r²SCAN+U", "program": "dft", "energy_above_hull_meV_per_atom": 16}, "notes_on_the_results": {"notes": ["By their coarse meshes of k-points, the list's energies can be several meV off.", "The runs in the list of orders had another structure, spin state or filling of the orbitals than the ground state, so their energies don't measure the coupling of its spins.", "The crystal's structure is within 0.1 Å of space group I4/mmm.", "The crystal's relaxation began in space group Im-3m with 20 atoms in the primitive cell, and didn't keep that symmetry.", "Spins are opposed in all of the Np2–Np2 pairs at 4.36 Å and in none of the Np1–Np2 pairs at 4.37 Å. The pairs that O bridges at over 140° are Np–O–Np at 4.37 Å (180°), 1/3 opposed.", "This is the lowest state found from five collinear starts. The list's distances and energies, per Np, are from rougher runs with fewer k-points, on the structure to which parallel spins first relaxed. With the two compared states relaxed and with the full k-points, this state lies 4.7 meV per Np below parallel spins. The list leaves out the state without moments, which lies at +777. In the list, the states at 0 and +103 are metals.", "Parallel spins gain 118 meV per Np by a distortion that changes the crystal's symmetry, to which an opposed order led, and the comparison allows for that. Much of that gain may come from another filling of the f orbitals, and not from the atoms' moves.", "The electrons with a U may settle in several states, and this is the lowest that a search found in this cell. The orbitals with a U have less symmetry than the starting structure, and the atoms were free to follow. A run that starts from free atoms' orbitals, with high parallel spins, ends instead in a metal. That lies 7 meV per atom above the lowest state that a search of the orbitals finds, with both on a starting guess that a learned potential had relaxed and DFT hadn't.", "The ground state's band edges weren't searched for again with spin–orbit coupling, so its gap with that may be too wide."]}}